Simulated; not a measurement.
{"formula": "SrPd4Sn2", "space_group": "P4_2/mnm", "property": "optical response and colour of a metal", "method": {"name": "r²SCAN", "program": "dft", "known_error": "In our tests on 21 metals, its reflectance near 633 nm missed the measured one by 4 percentage points in the median, but by 19 to 28 in copper, TiN and AuAl₂, and in an earlier test by 38 in VN."}, "notes": ["The spectrum is that of independent particles, without local fields or spin–orbit coupling. The free electrons' damping isn't calculated, but taken as 0.1 eV. The transitions between bands are smeared by 0.1 eV, and their lifetimes, which would smooth peaks and dips, are left out.", "A reflectance is a flat surface's at normal incidence, and the colour is that of its mirror reflection in daylight. They and ε are means over polarisations. The film is free-standing and has that mean ε, and the sunlight is AM1.5G. The sphere is far smaller than the wavelength, and a value for a range is a mean over photon energy.", "The lowest plasmon is taken as the first energy at which ε₁ rises through zero with an ε₂ under 2, or under 5 if that zero is sharp. The strongest peak of energy loss can lie far higher. Over 8 eV ε₁ often grazes zero, so the plasmon can be many eV wide, and another zero could have counted. Its energy hasn't been tested against measurement."], "caution": "The crystal's structure or ground state is in some doubt; see the notes after the results.", "structure": {"cell": {"a": 8.27, "c": 4.121}, "sites": [["Sr", "2a", 0, 0, 0], ["Pd", "8i", 0.1593, 0.5803, 0], ["Sn", "4f", 0.2758, 0.2758, 0]], "relaxed_in": "r²SCAN", "starting_structure": "a calculated one from the Alexandria database"}, "values": {"unscreened_plasma_energy_of_free_electrons_eV": 4.24, "least_unscreened_plasma_energy_over_polarisations_eV": 3.77, "polarisation_of_plasmon_and_onset": "along c", "lowest_plasmon_eV": 12.07, "interband_onset_eV": null, "reflectance_percent": {"450 nm": 52, "550 nm": 56, "633 nm": 61, "650 nm": 63}, "permittivity_at_633_nm": {"ε1": -8.0, "ε2": 13}, "interband_ε2": {"0.5 eV": 59, "0.75 eV": 44, "1 eV": 36, "1.25 eV": 30, "1.5 eV": 23, "2 eV": 12, "3 eV": 8.2, "5 eV": 4.7}, "plasmonic_quality_−ε1/ε2_at_633_nm": 0.62, "colour_CIELAB": {"L*": 80, "a*": 1, "b*": 5, "C*": 5}, "sunlight_absorbed_by_an_opaque_piece_percent": 37, "daylight_through_a_10_nm_film_percent": 34, "width_of_hyperbolic_range_eV": 0.0, "absorption_of_a_small_sphere_in_water_um2_per_um3": {"400 to 700 nm": 24, "700 to 1350 nm": 5.2}, "mean_interband_ε2_from_800_to_2500_nm": 37}, "ground_state": {"method": "r²SCAN", "program": "dft", "energy_above_hull_meV_per_atom": 73, "magnetic_order": "none"}, "notes_on_the_results": {"notes": ["The free electrons' plasma energy is 4.24 eV (3.8 across c and 5.0 along c). The plasmon is given for light polarised along c, where the crystal conducts best. That polarisation's ε₁ first rises through zero at 6.02 eV, but with an ε₂ of 3.6 that is too damped to count as a plasmon. With such a loss a zero counts only if its width is under a fifth of its energy, and this one's width is more than that energy. The lowest zero that is sharp, or has little loss, is the plasmon at 12.07 eV.", "For light polarised along c, the ε₂ of the transitions between bands is already over 1 at 0.3 eV, the lowest energy that is looked at, so no onset is given. A clear window, in which it stays under 1 just above the plasmon, is looked for only where the plasmon lies under 5 eV.", "At 633 nm, by axis, ε is −5.0 + 13i across c and −14 + 14i along c. Depending on the polarisation, it reflects 56% across c and 72% along c, a contrast of 16 points.", "The absorption of a small sphere of it in water has no strong, clear peak between 0.5 and 5 eV, but rises to 77 μm² per μm³ by 5 eV. The sphere's plasmon needs ε₁ near −3.5 and a small ε₂.", "From 5.52 eV to 6.01 eV, ε₁ is negative for one polarisation and positive for another, and that is the widest of several such stretches. But to count as hyperbolic it has to be larger in size than ε₂ in both, and no such range is 0.05 eV wide. Within that stretch it comes nearest at 5.72 eV, where ε is 0.27 + 4.0i across c and −0.45 + 3.6i along c.", "The remaining notes are on the crystal's structure and ground state.", "The crystal lies 73 meV per atom above another structure of this formula, one built by analogy with a form of SrNi₄Sn₂, in space group I4/mcm."]}, "run_times": {"this_property": ["r²SCAN single point with independent-particle optics (14 atoms, 216 k-points, 244 bands, k·p interpolation between the k-points): 7.0 min on 4 vCPUs (Intel Xeon)."]}}